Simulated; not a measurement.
{"formula": "NaAg3Cl6", "space_group": "Cmmm", "property": "electric field gradients and quadrupole couplings", "method": {"name": "r²SCAN+rVV10", "program": "dft", "known_error": "In our tests on 74 crystals, 83 quadrupole couplings of various elements lay typically 10% from the measured ones, and within 25% four times in five, though small ones can be far off."}, "notes": ["The gradients are for atoms at rest. Vzz is the tensor's principal value of largest size. A coupling is the size of eQVzz/h, for the isotope's tabulated quadrupole moment Q (Stone, IAEA, INDC(NDS)-0833, 2021). A site's number counts its element's sites in the structure's order."], "caution": "Some of these results are doubtful; see the notes after them.", "structure": {"cell": {"a": 9.134, "b": 13.259, "c": 3.991}, "sites": [["Na", "2a", 0, 0, 0], ["Ag", "2b", 0.5, 0, 0], ["Ag", "4f", 0.25, 0.25, 0.5], ["Cl", "4j", 0, 0.1601, 0.5], ["Cl", "8p", 0.189, 0.3759, 0]], "relaxed_in": "r²SCAN+rVV10", "starting_structure": "a calculated one from the Open Quantum Materials Database"}, "values": {"sites": {"Na": {"Vzz_1e21_V_per_m2": 0.72, "asymmetry": 0.68, "isotope": "23Na", "quadrupole_coupling_size_MHz": 1.82, "highest_NQR_line_MHz": 0.978}, "Ag1": {"Vzz_1e21_V_per_m2": 6.59, "asymmetry": 0.02}, "Ag2": {"Vzz_1e21_V_per_m2": -1.68, "asymmetry": 0.86}, "Cl1": {"Vzz_1e21_V_per_m2": 13.0, "asymmetry": 0.56, "Vzz_axis": "along a", "isotope": "35Cl", "quadrupole_coupling_size_MHz": 25.7, "highest_NQR_line_MHz": 13.5}, "Cl2": {"Vzz_1e21_V_per_m2": 17.7, "asymmetry": 0.58, "Vzz_axis": "towards a neighbouring Ag", "isotope": "35Cl", "quadrupole_coupling_size_MHz": 34.9, "highest_NQR_line_MHz": 18.4}}}, "ground_state": {"method": "r²SCAN+rVV10", "program": "dft", "energy_above_hull_meV_per_atom": 41, "magnetic_order": "none"}, "notes_on_the_results": {"notes": ["By Löwdin's projections, Cl1's p orbital along the axis of Vzz holds 1.73 electrons, and the two across it 1.93 each on average; Cl2's p orbital along the axis of Vzz holds 1.65 electrons, and the two across it 1.93 each on average. These counts move charge from anions to cations, so they compare only between sites with like neighbours, and to about 0.03 electron. In our tests such counts followed large changes of a gradient, but not always those of about 10%.", "At Na, Ag1 and Ag2, a coarser mesh of k-points may change the gradient by up to a quarter, or by 0.04 × 10²¹ V/m² where it is small.", "Where the asymmetry is near 1, Vzz's sign and axis say little.", "The remaining notes are on the crystal's structure and ground state.", "By the formula's charges, there are holes on its Ag or its anions, which r²SCAN+rVV10 may spread too far. So the real crystal may have moments or a gap, as most other salts with such holes do in our calculations."]}, "run_times": {"this_property": ["r²SCAN+rVV10 single point with electric field gradients, 2 runs (10 atoms): 21 s (1,700 k-points) and 23 s (784 k-points) on 16 vCPUs.", "r²SCAN+rVV10 single point (10 atoms, 360 k-points): 15 s on 16 vCPUs (Intel Xeon).", "Together these used 16 vCPU-minutes."]}}